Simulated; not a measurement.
{"formula": "Ge5As2Te8", "space_group": "P-3m1", "property": "quasiparticle band gap", "method": {"name": "G₀W₀ from HSE06, without phonons or spin–orbit coupling", "program": "dft", "known_error": "We have no test from so narrow a gap in HSE06, and in our tests on six crystals whose gaps in r²SCAN are too narrow to start from, G₀W₀ from HSE06 without spin–orbit coupling was 0.1 to 0.5 eV wider than the measured gap."}, "notes": ["Spin–orbit coupling on Te can narrow the gap by tenths of an eV or more where its p or d states form a band edge, above all a degenerate one.", "The DFT code gives the quasiparticle levels, and our own scripts extrapolate them in plane waves and k-points and interpolate them onto a denser mesh of k-points.", "Coordinates of k are in the reciprocal axes of the conventional cell."], "caution": "Some of these results are doubtful; see the notes after them.", "structure": {"cell": {"a": 4.149, "c": 27.005}, "sites": [["Ge", "1a", 0, 0, 0], ["Ge", "2d", "1/3", "2/3", 0.1286], ["Ge", "2d", "1/3", "2/3", 0.7424], ["As", "2c", 0, 0, 0.3884], ["Te", "2c", 0, 0, 0.1922], ["Te", "2d", "1/3", "2/3", 0.3201], ["Te", "2d", "1/3", "2/3", 0.5552], ["Te", "2d", "1/3", "2/3", 0.9359]], "relaxed_in": "r²SCAN+rVV10", "starting_structure": "a calculated one from the Materials Project"}, "values": {"band_gap_eV": 0.3, "gap_type": "indirect, but nearly direct", "valence_top_at": "A", "conduction_bottom_at": "near k = (0.06, 0.06, 0.5)", "least_direct_gap_eV": 0.35, "least_direct_gap_at": "A", "numerical_error_eV": 0.06, "quasiparticle_weight_at_valence_top": 0.78, "quasiparticle_weight_at_conduction_bottom": 0.77, "gap_between_the_same_states_in_HSE06_eV": 0.3, "gap_between_the_same_states_with_bare_exchange_eV": 2.6, "band_gap_with_spin_orbit_eV": null}, "ground_state": {"method": "r²SCAN+rVV10", "program": "dft", "energy_above_hull_meV_per_atom": 37, "band_gap_eV": 0.0, "band_gap_with_spin_orbit_eV": 0.0, "magnetic_order": "none"}, "notes_on_the_results": {"notes": ["At their nearest, the two edges' k-points lie 0.19 Å⁻¹ apart.", "On 36 k-points, with the screening and the empty bands cut off at 100 eV, G₀W₀'s gap is an unconverged 0.23 eV. Extrapolating the mesh, from 16 and 36 points, changes that by −0.03 eV. Extrapolating the basis, by runs with harder PAW files and cutoffs of up to 260 eV on a coarser mesh, and by a remainder that is fitted to higher cutoffs in small cells, changes it by +0.11 eV. An edge lies between the mesh's points, where the correction is interpolated. The numerical error is about ±0.06 eV, mostly from the basis.", "A gap as narrow as HSE06's screens too strongly, and one step of GW from it is unreliable.", "The gap with spin–orbit coupling isn't given. The coupling's effect is taken from r²SCAN's band edges, and without a hybrid the crystal has hardly any gap.", "The remaining notes are on the crystal's structure and ground state.", "Learned potentials relaxed some other structures of this formula and put them higher, and DFT didn't calculate them, so one may still be lower.", "The ground state's bands, in r²SCAN+rVV10, touch or overlap only slightly, and that functional can close a real gap."]}, "run_times": {"this_property": ["G₀W₀@HSE06 quasiparticle energies with their ground state, 3 runs (15 atoms): from 54 s (4 k-points, 1,098 bands, 105 eV screening cutoff) to 87 s (4 k-points, 2,051 bands, 165 eV screening cutoff) on 16 vCPUs (AMD EPYC), summing to 3.3 min.", "G₀W₀@HSE06 quasiparticle energies with their ground state, 2 runs (15 atoms): 52 s (36 k-points, 1,028 bands, 100 eV screening cutoff) and 78 s (4 k-points, 3,946 bands, 260 eV screening cutoff) on 60 vCPUs (AMD EPYC).", "G₀W₀@HSE06 quasiparticle energies with their ground state (15 atoms, 4 k-points, 1,028 bands, 100 eV screening cutoff): 58 s on 4 vCPUs (AMD EPYC).", "r²SCAN+rVV10 single point with band energies (15 atoms, 144 k-points, bands at 7 k-points): 10 s on 16 vCPUs (AMD EPYC).", "r²SCAN single point, 2 runs (15 atoms): 10 s (36 k-points) and 19 s (144 k-points) on 4 vCPUs (AMD EPYC).", "r²SCAN single point with band energies, 5 runs (15 atoms, 144 k-points): from 10 s (bands at 35 k-points) to 29 s (bands at 236 k-points) on 16 vCPUs (AMD EPYC), summing to 72 s.", "r²SCAN single point with band energies (15 atoms, 144 k-points, bands at 12 k-points): 22 s on 4 vCPUs (AMD EPYC).", "Together these used 3.5 vCPU-hours."]}}